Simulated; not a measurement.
{"formula": "LuOsB2", "space_group": "Pnma", "property": "orbital make-up of the electronic states", "method": {"name": "r²SCAN, with Löwdin's projections of the states", "program": "our DFT code", "known_error": "In our tests on 61 crystals, our DFT code and VASP agreed within 0.05 eV on a centre and 1 point on a share nine times in ten, but another choice of orbitals often changes a share by 10 to 60% of itself, and typically moves a centre by 0.1 eV, or by 0.3 for an early metal's d and 0.7 for a metal's p."}, "notes": ["Our DFT code projects the states on free atoms' orbitals, made orthogonal by Löwdin's method, and our own script averages over energy, so counts and shares are approximate.", "A shell's centre is the mean energy of the middle 80% of its filled states, over all its element's atoms, and its marks are the means around their 10% and 90% points. Its count includes its share of the bonds, so a formally empty shell has one too.", "Energies are from the Fermi level, and states are counted down to −12 eV, or −17 for Lu 5d and B 2p. A shell may have gaps between its marks, so its centre is a mean and needn't be a level. Weight in a distant band can pull a mark far out, and the centre too.", "Densities of states are of both spins, and are converged to about 5%, except beside narrow peaks and in dips. Those at the Fermi level are averaged over about 0.1 eV, so beside a steep edge they take in its tail.", "The rest of the states lies in shells that aren't named, such as most elements' outer s, or in no orbital, as between the atoms. Most metals' empty p shells aren't projected on, so their neighbours' counts and shares take in part of that weight.", "The d shell of Lu is wide enough to take in part of the neighbours' states, so its weight in the filled states and at the Fermi level can be too high.", "r²SCAN puts Lu's filled 4f levels too high, so their centre is too shallow.", "These states are calculated without spin–orbit coupling, which would split Lu 4f and Os 5d."], "values": {"filled_shells": {"Lu 5d": {"electrons_per_atom": 2.2, "centre_eV": -3.42, "lower_mark_eV": -8.9, "upper_mark_eV": -0.8}, "Lu 4f": {"electrons_per_atom": 14.0, "centre_eV": -4.2, "lower_mark_eV": -4.3, "upper_mark_eV": -4.0}, "Os 5d": {"electrons_per_atom": 6.7, "centre_eV": -3.41, "lower_mark_eV": -6.7, "upper_mark_eV": -1.0}, "B 2p": {"electrons_per_atom": 2.5, "centre_eV": -4.62, "lower_mark_eV": -9.0, "upper_mark_eV": -1.3}}, "states_at_the_fermi_level_per_eV_per_atom": 0.34, "mean_states_per_eV_per_atom_in_ranges_from_the_fermi_level": {"−1.5 to 0 eV": 0.41, "−0.3 to 0 eV": 0.43, "0 to 0.3 eV": 0.35, "0 to 1.5 eV": 0.22}, "shares_at_the_fermi_level_percent": {"Os 5d": 53, "B 2p": 25, "Lu 5d": 15, "Lu 4f": 1, "the rest": 6}, "states_at_the_fermi_level_per_eV_per_atom_of_its_element": {"Lu 5d": 0.21, "Lu 4f": 0.012, "Os 5d": 0.71, "B 2p": 0.17}}, "structure": {"cell": {"a": 5.778, "b": 5.244, "c": 6.282}, "sites": [["Lu", "4c", 0.01, 0.25, 0.1676], ["Os", "4c", 0.1769, 0.25, 0.6801], ["B", "8d", 0.1413, 0.5814, 0.4627]], "relaxed_in": "r²SCAN", "starting_structure": "a calculated one from the Materials Project"}, "ground_state": {"method": "r²SCAN", "program": "our DFT code", "energy_above_hull_meV_per_atom": 0, "magnetic_order": "none"}, "notes_on_the_results": {"notes": ["Within 1.5 eV of the Fermi level the density of states, per eV and atom and averaged over about 0.1 eV, is highest (0.67) at −1.15 eV. Within 1.5 eV of the Fermi level it is lowest (0.064) at +0.95 eV."]}, "run_times": {"this_property": ["Our DFT code, r²SCAN single point with density of states (16 atoms, 252 k-points, 1,716-point k-mesh for the density of states): 47 s on 16 vCPUs (AMD EPYC)."]}}